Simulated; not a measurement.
{"formula": "TiRuRh6", "space_group": "P4/mmm", "property": "magnetic ground state among collinear orders", "method": {"name": "r²SCAN", "program": "dft", "known_error": "On metals with no moment on V to Ni or in an f shell in our tests, it told rightly whether a magnet has a net moment or is an antiferromagnet in 4 of 7, gave moments to 7 of 18 that have no magnetic order, and made weak magnets' moments several times too large. Its competing phases and elements may have used any of our builds. Put on one zero, their energies agreed within 0.13 meV per atom in nine of ten, but about one magnetic run in fifty ended in another state."}, "notes": ["The moments are spins alone, and a site's is that within a sphere whose radius is about 0.4 of its atom's shortest bond.", "A label such as Rh1 counts that element's sites, in the structure's order.", "The polarisation is averaged over about 0.1 eV.", "r²SCAN can give a metal moments that are too large, or that the real one lacks, and can choose the wrong order."], "caution": "Some of these results are doubtful; see the notes after them.", "structure": {"cell": {"a": 5.388, "c": 3.822}, "sites": [["Ti", "1a", 0, 0, 0], ["Ru", "1c", 0.5, 0.5, 0], ["Rh", "2f", 0, 0.5, 0], ["Rh", "4k", 0.252, 0.252, 0.5]], "relaxed_in": "r²SCAN", "starting_structure": "a calculated one from the Alexandria database"}, "values": {"magnetic_order": "ferromagnetic", "kind_of_order_is_decided_in_this_method": true, "net_moment_μB_per_formula_unit": 1.62, "magnetisation_T": 0.17, "site_moments_μB": {"Ti": 0.1, "Ru": 1.04, "Rh1": 0.06, "Rh2": 0.09}, "spin_polarisation_at_fermi_level_percent": 24, "list_of_orders": [{"order": "parallel spins", "energy_meV_per_magnetic_atom": 0}, {"order": "spins opposed in none of the Ru–Ru pairs at 3.82 Å and 1/4 at 5.39 Å", "energy_meV_per_magnetic_atom": 10.0}, {"order": "spins opposed in none of the Ru–Ru pairs at 3.82 Å and half at 5.39 Å", "energy_meV_per_magnetic_atom": 17.8}, {"order": "spins opposed in none of the Ru–Ru pairs at 3.82 Å and all at 5.39 Å", "energy_meV_per_magnetic_atom": 22}, {"order": "spins opposed in all of the Ru–Ru pairs at 3.82 Å and half at 5.39 Å (0.6 μB on Ru)", "energy_meV_per_magnetic_atom": 47}]}, "ground_state": {"method": "r²SCAN", "program": "dft", "energy_above_hull_meV_per_atom": 50}, "notes_on_the_results": {"notes": ["By their coarse meshes of k-points, the list's energies can be several meV off.", "This is the lowest state found from eight collinear starts. The list's distances and energies, per Ru, are from rougher runs with fewer k-points, on the structure relaxed from parallel spins. With the two compared states relaxed and with the full k-points, the best other state lies 4.5 meV per Ru higher. The list leaves out further states, from +48 up.", "The ground state leaves out spin–orbit coupling, which is strong on Ru, and can change or remove the moments, and with them the order and any gap."]}}